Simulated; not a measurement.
{"material": "Cu₃Au(111) on WO₂(100) (tugarinovite structure)", "family": "metal films on metallic oxides", "design": {"metal": "Cu3Au(111)", "substrate": "WO2(100)"}, "interface": "Cu₃Au(111) on WO₂(100) (tugarinovite structure)", "metal_structure": "L1₂", "model": "A clean film on a clean face, at 0 K. It is strained to a common cell with at least six of its atoms to a layer, and never to a smaller one or a multiple of that, even where the two lattices match, so it usually meets the face at many different sites. The work of adhesion is the work to part them, or twice the metal's surface energy if that is less. The contact angle follows from it by the Young–Dupré equation.", "method": "r²SCAN+rVV10 with PAW at 450 eV, in the DFT code. The learned potential PET-MAD searched for the face's reconstruction and the film's placing, and DFT relaxed the lowest that it found, with the ceramic's lower half held and the film's outer layers rigid. There is no dipole correction. Each material's crystal and surface energy, and an insulator's band edges, were calculated once beforehand, and aren't among this design's timed runs.", "check_against_measurements": {"summary": "No measurement of wetting was found for these crystals, so the values are unchecked. On insulating oxides and halides, the same method's changes were 0.73 J/m² off, against 0.84 for predicting none.", "properties": {}}, "known_limit": "There is no Hubbard U, and no spin unless the metal is a magnet, so the oxide's metal ions at the cut face may be poorly described.", "warnings": ["The film is perfectly ordered, and none of its elements is let gather at a face. Its contact angle is only formal."], "work_of_adhesion_J_per_m2": 1.38, "work_to_part_J_per_m2": 1.38, "work_to_part_before_sides_relax_J_per_m2": 1.88, "work_to_part_by_PET_MAD_J_per_m2": 1.04, "given_back_as_sides_relax_J_per_m2": {"film": 0.16, "ceramic": 0.35}, "contact_angle_degrees": 99, "metal_surface_energy_J_per_m2": 1.63, "ceramic_surface_energy_mean_of_both_faces_J_per_m2": 1.91, "first_layer_above_highest_ceramic_atom_angstrom": 1.95, "first_layer_to_nearest_ceramic_atom": {"Au–O": {"least_angstrom": 2.53, "mean_angstrom": 2.74, "film_atoms": 6, "film_atoms_near_the_least": 3, "near_means_within_angstrom": 0.35}, "Au–W": {"least_angstrom": 2.83, "mean_angstrom": 2.98, "film_atoms": 6, "film_atoms_near_the_least": 5, "near_means_within_angstrom": 0.35}, "Cu–O": {"least_angstrom": 2.02, "mean_angstrom": 2.53, "film_atoms": 18, "film_atoms_near_the_least": 8, "near_means_within_angstrom": 0.35}, "Cu–W": {"least_angstrom": 2.76, "mean_angstrom": 3.01, "film_atoms": 18, "film_atoms_near_the_least": 13, "near_means_within_angstrom": 0.35}}, "in_the_top_angstrom_of_a_cell_of_the_bare_face": "2 O and 2 W", "area_angstrom2": 138.6, "film_principal_strains": [0.0364, -0.0678], "angle_as_laid_between_film_shortest_in_plane_bond_and_face_shortest_repeat_degrees": 0.0, "k_mesh": [5, 1, 1], "crystals": ["WO₂ is indexed in P21/c, with a = 5.550 Å, b = 4.898 Å, c = 5.660 Å, β = 120.7°, as DFT relaxed it. It started from the Crystallography Open Database's entry 1548686, which PET-MAD relaxed first.", "Cu₃Au is indexed in Pm-3m, with a = 3.716 Å, as DFT relaxed it. It started from the Crystallography Open Database's entry 9013496, which PET-MAD relaxed first."], "structure_relaxed_by_PET_MAD": {"cell_angstrom": [[4.898, 0.0, 0.0], [0.0, 28.3, 0.0], [0.0, 0.0, 27.882]], "elements": ["O", "O", "O", "O", "O", "O", "O", "O", "O", "O", "W", "W", "W", "W", "W", "W", "W", "W", "W", "W", "O", "O", "O", "O", "O", "O", "O", "O", "O", "O", "O", "O", "O", "O", "O", "O", "O", "O", "O", "O", "W", "W", "W", "W", "W", "W", "W", "W", "W", "W", "O", "O", "O", "O", "O", "O", "O", "O", "O", "O", "O", "O", "O", "O", "O", "O", "O", "O", "O", "O", "W", "W", "W", "W", "W", "W", "W", "W", "W", "W", "O", "O", "O", "O", "O", "O", "O", "O", "O", "O", "O", "O", "O", "O", "O", "O", "O", "O", "O", "O", "W", "W", "W", "W", "W", "W", "W", "W", "W", "W", "O", "O", "O", "O", "O", "O", "O", "O", "O", "O", "Cu", "Cu", "Cu", "Cu", "Cu", "Cu", "Cu", "Cu", "Cu", "Cu", "Cu", "Cu", "Cu", "Cu", "Cu", "Cu", "Cu", "Cu", "Au", "Au", "Au", "Au", "Au", "Au", "Cu", "Cu", "Cu", "Cu", "Cu", "Cu", "Cu", "Cu", "Cu", "Cu", "Cu", "Cu", "Cu", "Cu", "Cu", "Cu", "Cu", "Cu", "Au", "Au", "Au", "Au", "Au", "Au", "Cu", "Cu", "Cu", "Cu", "Cu", "Cu", "Cu", "Cu", "Cu", "Cu", "Cu", "Cu", "Cu", "Cu", "Cu", "Cu", "Cu", "Cu", "Au", "Au", "Au", "Au", "Au", "Au", "Cu", "Cu", "Cu", "Cu", "Cu", "Cu", "Cu", "Cu", "Cu", "Cu", "Cu", "Cu", "Cu", "Cu", "Cu", "Cu", "Cu", "Cu", "Au", "Au", "Au", "Au", "Au", "Au"], "positions_angstrom": [[3.564, 4.989, 5.501], [3.564, 10.649, 5.501], [3.564, 16.309, 5.501], [3.564, 21.969, 5.501], [3.564, 27.629, 5.501], [3.782, 2.159, 5.5], [3.782, 7.819, 5.5], [3.782, 13.479, 5.5], [3.782, 19.139, 5.5], [3.782, 24.799, 5.5], [4.753, 0.552, 6.256], [4.753, 6.212, 6.256], [4.753, 11.872, 6.256], [4.753, 17.532, 6.256], [4.753, 23.192, 6.256], [2.594, 3.383, 6.255], [2.594, 9.043, 6.255], [2.594, 14.703, 6.255], [2.594, 20.363, 6.255], [2.594, 26.023, 6.255], [1.35, 1.851, 6.683], [1.35, 7.511, 6.683], [1.35, 13.171, 6.683], [1.35, 18.831, 6.683], [1.35, 24.491, 6.683], [1.099, 4.68, 6.681], [1.099, 10.34, 6.681], [1.099, 16.0, 6.681], [1.099, 21.66, 6.681], [1.099, 27.32, 6.681], [3.531, 3.849, 7.868], [3.531, 9.509, 7.868], [3.531, 15.168, 7.868], [3.531, 20.828, 7.868], [3.531, 26.488, 7.868], [3.816, 1.018, 7.869], [3.816, 6.678, 7.869], [3.816, 12.338, 7.869], [3.816, 17.998, 7.869], [3.816, 23.658, 7.869], [2.384, 2.26, 8.403], [2.384, 7.92, 8.403], [2.384, 13.58, 8.403], [2.384, 19.24, 8.403], [2.384, 24.9, 8.403], [0.064, 5.09, 8.404], [0.064, 10.75, 8.404], [0.064, 16.41, 8.404], [0.064, 22.07, 8.404], [0.064, 27.73, 8.404], [0.968, 3.421, 9.163], [0.968, 9.081, 9.163], [0.968, 14.741, 9.163], [0.968, 20.401, 9.163], [0.968, 26.061, 9.163], [1.481, 0.591, 9.163], [1.481, 6.251, 9.163], [1.481, 11.911, 9.163], [1.481, 17.571, 9.163], [1.481, 23.231, 9.163], [3.408, 2.251, 10.195], [3.414, 7.925, 10.204], [3.415, 13.583, 10.196], [3.407, 19.232, 10.199], [3.402, 24.902, 10.195], [3.936, 5.094, 10.2], [3.95, 10.748, 10.194], [3.946, 16.407, 10.205], [3.936, 22.069, 10.199], [3.934, 27.73, 10.198], [4.845, 3.403, 10.993], [4.875, 9.06, 11.008], [4.87, 14.71, 11.026], [4.855, 20.378, 11.009], [4.85, 26.038, 11.002], [2.486, 0.567, 11.0], [2.497, 6.24, 11.015], [2.498, 11.89, 10.992], [2.494, 17.541, 11.008], [2.478, 23.207, 10.999], [1.06, 1.824, 11.493], [1.06, 7.471, 11.51], [1.067, 13.123, 11.512], [1.064, 18.794, 11.491], [1.048, 24.45, 11.486], [1.376, 4.661, 11.512], [1.412, 10.296, 11.472], [1.411, 15.946, 11.512], [1.385, 21.617, 11.488], [1.383, 27.276, 11.494], [3.54, 0.981, 12.634], [3.557, 6.665, 12.653], [3.552, 12.334, 12.594], [3.547, 17.976, 12.609], [3.511, 23.668, 12.6], [3.753, 3.802, 12.601], [3.869, 9.53, 12.622], [3.815, 15.149, 12.628], [3.809, 20.821, 12.631], [3.821, 26.479, 12.639], [2.36, 5.095, 13.236], [2.407, 10.763, 13.229], [2.393, 16.399, 13.267], [2.383, 22.075, 13.233], [2.364, 27.717, 13.233], [0.058, 2.263, 13.221], [0.082, 7.935, 13.258], [0.06, 13.562, 13.261], [0.076, 19.231, 13.241], [0.053, 24.877, 13.232], [1.276, 3.572, 13.828], [1.521, 9.122, 13.754], [1.38, 14.812, 13.861], [1.385, 20.502, 13.826], [1.428, 26.072, 13.794], [1.09, 0.698, 13.762], [1.098, 6.378, 13.87], [1.068, 11.948, 13.857], [1.073, 17.634, 13.738], [0.988, 23.273, 13.782], [6.344, 11.591, 15.921], [4.028, 35.094, 15.945], [6.768, 20.842, 15.845], [4.408, 16.193, 15.674], [6.741, 30.144, 15.945], [4.276, 25.523, 15.861], [6.01, 14.128, 15.832], [2.768, 37.242, 15.439], [5.627, 23.171, 15.82], [3.188, 18.498, 15.565], [5.64, 32.315, 15.858], [3.069, 27.83, 15.85], [3.846, 11.209, 15.538], [6.544, 34.877, 15.812], [4.294, 20.79, 15.792], [7.047, 16.348, 16.173], [4.23, 30.227, 15.858], [6.787, 25.571, 15.79], [3.558, 13.714, 15.679], [5.186, 37.339, 15.986], [3.197, 23.145, 15.73], [5.59, 18.517, 16.082], [3.222, 32.676, 15.811], [5.481, 27.864, 16.02], [4.435, 12.763, 17.926], [6.784, 36.388, 17.906], [4.325, 22.278, 18.006], [6.623, 17.639, 18.228], [4.332, 31.691, 18.039], [6.772, 26.958, 18.066], [3.11, 15.053, 18.061], [5.519, 10.482, 18.112], [3.084, 24.623, 17.994], [5.519, 20.02, 18.106], [3.033, 34.05, 18.071], [5.557, 29.375, 18.112], [6.866, 12.864, 18.003], [4.328, 36.421, 18.177], [6.782, 22.285, 17.991], [4.149, 17.469, 17.972], [6.797, 31.708, 18.038], [4.313, 26.964, 18.108], [5.545, 15.232, 18.065], [3.056, 10.454, 17.929], [5.541, 24.613, 18.027], [3.074, 19.893, 18.008], [5.485, 34.034, 18.011], [3.109, 29.323, 18.078], [6.75, 14.329, 20.237], [4.3, 37.912, 20.237], [6.75, 23.762, 20.237], [4.3, 19.046, 20.237], [6.75, 33.196, 20.237], [4.3, 28.479, 20.237], [3.076, 11.971, 20.237], [5.525, 35.554, 20.237], [3.076, 21.404, 20.237], [5.525, 16.688, 20.237], [3.076, 30.837, 20.237], [5.525, 26.121, 20.237], [4.3, 14.329, 20.237], [6.75, 37.912, 20.237], [4.3, 23.762, 20.237], [6.75, 19.046, 20.237], [4.3, 33.196, 20.237], [6.75, 28.479, 20.237], [5.525, 11.971, 20.237], [3.076, 35.554, 20.237], [5.525, 21.404, 20.237], [3.076, 16.688, 20.237], [5.525, 30.837, 20.237], [3.076, 26.121, 20.237], [6.75, 11.185, 22.382], [4.3, 34.768, 22.382], [6.75, 20.618, 22.382], [4.3, 15.901, 22.382], [6.75, 30.051, 22.382], [4.3, 25.335, 22.382], [5.525, 13.543, 22.382], [3.076, 37.126, 22.382], [5.525, 22.976, 22.382], [3.076, 18.26, 22.382], [5.525, 32.41, 22.382], [3.076, 27.693, 22.382], [4.3, 11.185, 22.382], [6.75, 34.768, 22.382], [4.3, 20.618, 22.382], [6.75, 15.901, 22.382], [4.3, 30.051, 22.382], [6.75, 25.335, 22.382], [3.076, 13.543, 22.382], [5.525, 37.126, 22.382], [3.076, 22.976, 22.382], [5.525, 18.26, 22.382], [3.076, 32.41, 22.382], [5.525, 27.693, 22.382]]}, "structure_relaxed_by_DFT": {"cell_angstrom": [[4.898, 0.0, 0.0], [0.0, 28.3, 0.0], [0.0, 0.0, 27.882]], "elements": ["O", "O", "O", "O", "O", "O", "O", "O", "O", "O", "W", "W", "W", "W", "W", "W", "W", "W", "W", "W", "O", "O", "O", "O", "O", "O", "O", "O", "O", "O", "O", "O", "O", "O", "O", "O", "O", "O", "O", "O", "W", "W", "W", "W", "W", "W", "W", "W", "W", "W", "O", "O", "O", "O", "O", "O", "O", "O", "O", "O", "O", "O", "O", "O", "O", "O", "O", "O", "O", "O", "W", "W", "W", "W", "W", "W", "W", "W", "W", "W", "O", "O", "O", "O", "O", "O", "O", "O", "O", "O", "O", "O", "O", "O", "O", "O", "O", "O", "O", "O", "W", "W", "W", "W", "W", "W", "W", "W", "W", "W", "O", "O", "O", "O", "O", "O", "O", "O", "O", "O", "Cu", "Cu", "Cu", "Cu", "Cu", "Cu", "Cu", "Cu", "Cu", "Cu", "Cu", "Cu", "Cu", "Cu", "Cu", "Cu", "Cu", "Cu", "Au", "Au", "Au", "Au", "Au", "Au", "Cu", "Cu", "Cu", "Cu", "Cu", "Cu", "Cu", "Cu", "Cu", "Cu", "Cu", "Cu", "Cu", "Cu", "Cu", "Cu", "Cu", "Cu", "Au", "Au", "Au", "Au", "Au", "Au", "Cu", "Cu", "Cu", "Cu", "Cu", "Cu", "Cu", "Cu", "Cu", "Cu", "Cu", "Cu", "Cu", "Cu", "Cu", "Cu", "Cu", "Cu", "Au", "Au", "Au", "Au", "Au", "Au", "Cu", "Cu", "Cu", "Cu", "Cu", "Cu", "Cu", "Cu", "Cu", "Cu", "Cu", "Cu", "Cu", "Cu", "Cu", "Cu", "Cu", "Cu", "Au", "Au", "Au", "Au", "Au", "Au"], "positions_angstrom": [[3.564, 4.989, 5.501], [3.564, 10.649, 5.501], [3.564, 16.309, 5.501], [3.564, 21.969, 5.501], [3.564, 27.629, 5.501], [3.782, 2.159, 5.5], [3.782, 7.819, 5.5], [3.782, 13.479, 5.5], [3.782, 19.139, 5.5], [3.782, 24.799, 5.5], [4.753, 0.552, 6.256], [4.753, 6.212, 6.256], [4.753, 11.872, 6.256], [4.753, 17.532, 6.256], [4.753, 23.192, 6.256], [2.594, 3.383, 6.255], [2.594, 9.043, 6.255], [2.594, 14.703, 6.255], [2.594, 20.363, 6.255], [2.594, 26.023, 6.255], [1.35, 1.851, 6.683], [1.35, 7.511, 6.683], [1.35, 13.171, 6.683], [1.35, 18.831, 6.683], [1.35, 24.491, 6.683], [1.099, 4.68, 6.681], [1.099, 10.34, 6.681], [1.099, 16.0, 6.681], [1.099, 21.66, 6.681], [1.099, 27.32, 6.681], [3.531, 3.849, 7.868], [3.531, 9.509, 7.868], [3.531, 15.168, 7.868], [3.531, 20.828, 7.868], [3.531, 26.488, 7.868], [3.816, 1.018, 7.869], [3.816, 6.678, 7.869], [3.816, 12.338, 7.869], [3.816, 17.998, 7.869], [3.816, 23.658, 7.869], [2.384, 2.26, 8.403], [2.384, 7.92, 8.403], [2.384, 13.58, 8.403], [2.384, 19.24, 8.403], [2.384, 24.9, 8.403], [0.064, 5.09, 8.404], [0.064, 10.75, 8.404], [0.064, 16.41, 8.404], [0.064, 22.07, 8.404], [0.064, 27.73, 8.404], [0.968, 3.421, 9.163], [0.968, 9.081, 9.163], [0.968, 14.741, 9.163], [0.968, 20.401, 9.163], [0.968, 26.061, 9.163], [1.481, 0.591, 9.163], [1.481, 6.251, 9.163], [1.481, 11.911, 9.163], [1.481, 17.571, 9.163], [1.481, 23.231, 9.163], [3.412, 2.268, 10.203], [3.416, 7.941, 10.209], [3.411, 13.602, 10.206], [3.408, 19.245, 10.21], [3.405, 24.92, 10.204], [3.936, 5.105, 10.205], [3.944, 10.765, 10.201], [3.945, 16.42, 10.212], [3.937, 22.084, 10.206], [3.938, 27.747, 10.204], [4.849, 3.414, 10.991], [4.872, 9.075, 10.994], [4.866, 14.727, 11.009], [4.855, 20.39, 10.999], [4.854, 26.055, 10.994], [2.489, 0.583, 10.993], [2.497, 6.252, 11.002], [2.495, 11.907, 10.984], [2.493, 17.55, 11.0], [2.483, 23.223, 10.984], [1.069, 1.832, 11.51], [1.066, 7.476, 11.51], [1.06, 13.131, 11.52], [1.065, 18.795, 11.496], [1.048, 24.451, 11.491], [1.372, 4.671, 11.522], [1.404, 10.307, 11.492], [1.403, 15.953, 11.518], [1.387, 21.623, 11.494], [1.389, 27.285, 11.504], [3.533, 1.005, 12.621], [3.551, 6.69, 12.635], [3.54, 12.347, 12.594], [3.528, 17.992, 12.615], [3.503, 23.685, 12.606], [3.766, 3.832, 12.591], [3.874, 9.547, 12.618], [3.824, 15.164, 12.632], [3.824, 20.841, 12.634], [3.831, 26.5, 12.629], [2.379, 5.114, 13.213], [2.408, 10.778, 13.196], [2.393, 16.418, 13.251], [2.381, 22.098, 13.194], [2.38, 27.743, 13.208], [0.042, 2.289, 13.207], [0.08, 7.956, 13.215], [0.049, 13.579, 13.233], [0.076, 19.249, 13.205], [0.056, 24.906, 13.195], [1.298, 3.556, 13.821], [1.542, 9.09, 13.741], [1.383, 14.777, 13.844], [1.428, 20.463, 13.812], [1.464, 26.038, 13.779], [1.065, 0.666, 13.751], [1.087, 6.359, 13.857], [1.042, 11.918, 13.867], [1.03, 17.596, 13.713], [0.964, 23.239, 13.762], [6.435, 11.547, 15.883], [4.058, 35.078, 15.898], [6.784, 20.799, 15.808], [4.401, 16.175, 15.736], [6.76, 30.134, 15.916], [4.222, 25.525, 15.872], [5.9, 14.05, 15.833], [2.797, 37.255, 15.463], [5.607, 23.106, 15.786], [3.156, 18.462, 15.6], [5.648, 32.298, 15.824], [3.021, 27.808, 15.893], [3.958, 11.235, 15.564], [6.568, 34.87, 15.781], [4.316, 20.793, 15.81], [6.997, 16.28, 16.105], [4.256, 30.223, 15.882], [6.722, 25.541, 15.759], [3.449, 13.719, 15.675], [5.226, 37.328, 15.991], [3.173, 23.146, 15.752], [5.568, 18.492, 16.048], [3.225, 32.651, 15.809], [5.44, 27.86, 15.963], [4.382, 12.777, 17.928], [6.77, 36.369, 17.91], [4.316, 22.262, 18.001], [6.664, 17.612, 18.162], [4.313, 31.684, 18.031], [6.754, 26.947, 18.023], [3.104, 15.06, 18.038], [5.508, 10.502, 18.065], [3.071, 24.605, 18.005], [5.526, 19.992, 18.074], [3.027, 34.048, 18.031], [5.536, 29.366, 18.063], [6.821, 12.862, 17.975], [4.313, 36.402, 18.139], [6.768, 22.266, 17.963], [4.194, 17.474, 18.003], [6.779, 31.696, 18.013], [4.307, 26.96, 18.079], [5.544, 15.223, 18.039], [3.044, 10.443, 17.909], [5.53, 24.602, 17.975], [3.075, 19.877, 17.979], [5.478, 34.014, 17.959], [3.084, 29.321, 18.061], [6.744, 14.327, 20.199], [4.294, 37.91, 20.199], [6.744, 23.76, 20.199], [4.294, 19.043, 20.199], [6.744, 33.193, 20.199], [4.294, 28.476, 20.199], [3.07, 11.968, 20.199], [5.519, 35.552, 20.199], [3.07, 21.402, 20.199], [5.519, 16.685, 20.199], [3.07, 30.835, 20.199], [5.519, 26.118, 20.199], [4.295, 14.327, 20.199], [6.744, 37.91, 20.199], [4.295, 23.76, 20.199], [6.744, 19.043, 20.199], [4.295, 33.193, 20.199], [6.744, 28.476, 20.199], [5.519, 11.968, 20.199], [3.07, 35.552, 20.199], [5.519, 21.402, 20.199], [3.07, 16.685, 20.199], [5.519, 30.835, 20.199], [3.07, 26.118, 20.199], [6.744, 11.182, 22.344], [4.294, 34.765, 22.344], [6.744, 20.615, 22.344], [4.294, 15.899, 22.344], [6.744, 30.049, 22.344], [4.294, 25.332, 22.344], [5.519, 13.54, 22.344], [3.07, 37.124, 22.344], [5.519, 22.974, 22.344], [3.07, 18.257, 22.344], [5.519, 32.407, 22.344], [3.07, 27.69, 22.344], [4.294, 11.182, 22.344], [6.744, 34.765, 22.344], [4.294, 20.615, 22.344], [6.744, 15.899, 22.344], [4.294, 30.049, 22.344], [6.744, 25.332, 22.344], [3.07, 13.54, 22.344], [5.519, 37.124, 22.344], [3.07, 22.974, 22.344], [5.519, 18.257, 22.344], [3.07, 32.407, 22.344], [5.519, 27.69, 22.344]]}, "run_times": ["search of a film's placings with PET-MAD (216 atoms): 337 s on 16 vCPUs (AMD EPYC).", "r²SCAN+rVV10 relaxation of a slab, 5 runs (96 to 216 atoms): 54 to 1,227 s each on 16 vCPUs (AMD EPYC)."]}